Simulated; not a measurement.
{"formula": "NbVCTe2", "space_group": "P3m1", "property": "one free layer's structure and bands, and the energy to peel it off the crystal", "method": {"name": "r²SCAN+rVV10", "program": "dft", "known_error": "In our tests its exfoliation energies lay within the wide scatter of measurements for three crystals and 35% under the one measurement for a fourth, and of gapless layers only graphene has been compared, whose work function it put 0.3 eV too low."}, "notes": ["The layer is polar, so its work functions are for its lower face and then its upper one, by the heights in its structure.", "The layer's values leave out spin–orbit coupling.", "The shortest contact between the crystal's layers is Te–Te.", "The layer was relaxed with about 14 Å of vacuum between its images, keeping its symmetry, and wasn't tested for distortions or unstable vibrations. Its cell is converged to about 0.3% by its stress, with any steps made between relaxations in fixed cells.", "The space group and the ground state are the bulk crystal's, as are the sizes of the errors in the later notes, though their warnings about the method hold for the layer too."], "caution": "Some of these results are doubtful; see the notes after them.", "structure": {"free_layer": {"layer_group_in_its_standard_setting": "p3m1", "cell": {"a": 3.336, "b": 3.336, "gamma": 120.0}, "columns": ["element", "x", "y", "height_Å"], "atoms": [["Nb", 0.3333, 0.6667, -0.979], ["V", 0.0, 0.0, 1.129], ["C", 0.6667, 0.3333, 0.164], ["Te", 0.0, 0.0, -3.038], ["Te", 0.3333, 0.6667, 3.038]], "relaxed_in": "r²SCAN+rVV10"}, "bulk_crystal": {"cell": {"a": 3.336, "c": 9.673}, "sites": [["Nb", "1a", 0, 0, 0], ["V", "1b", "1/3", "2/3", 0.2179], ["C", "1c", "2/3", "1/3", 0.1181], ["Te", "1a", 0, 0, 0.4153], ["Te", "1b", "1/3", "2/3", 0.7871]], "relaxed_in": "r²SCAN+rVV10", "starting_structure": "a calculated one from the Open Quantum Materials Database"}}, "values": {"exfoliation_energy_meV_per_Å2": 26.4, "exfoliation_energy_meV_per_atom": 51, "layer_band_gap_eV": 0.0, "layer_states_at_fermi_level_per_eV_per_atom": 0.24, "layer_band_overlap_eV": 0.32, "layer_work_function_eV": [4.5, 4.6], "layer_step_in_vacuum_level_eV": 0.1, "layer_magnetic_order": "none", "layer_thickness_between_outermost_nuclei_Å": 6.08, "layer_strain_when_freed_percent": 0.0, "layer_spacing_in_the_crystal_Å": 9.67, "shortest_contact_between_layers_Å": 4.08}, "ground_state": {"method": "r²SCAN+rVV10", "program": "dft", "energy_above_hull_meV_per_atom": 88, "magnetic_order": "none"}, "notes_on_the_results": {"notes": ["The layer's bands overlap only slightly, and the method makes gaps too narrow, so the real layer may have one."]}, "run_times": {"this_property": ["r²SCAN+rVV10 single point, 8 runs (5 atoms): from 8 s (289 k-points, cell with vacuum) to 40 s (2,023 k-points) on 4 vCPUs (AMD EPYC), summing to 2.5 min.", "r²SCAN+rVV10 single point (5 atoms, 2,023 k-points): 26 s on 16 vCPUs (AMD EPYC).", "r²SCAN+rVV10 relaxation in a fixed cell, 2 runs (5 atoms, 289 k-points, cell with vacuum): 5 s (4 steps) and 6 s (3 steps) on 16 vCPUs (AMD EPYC).", "r²SCAN+rVV10 single point with band energies, 2 runs (5 atoms, 289 k-points, cell with vacuum): 10 s (bands at 172 k-points) and 14 s (bands at 443 k-points) on 16 vCPUs.", "r²SCAN+rVV10 single point with band energies, 2 runs (5 atoms, 289 k-points, cell with vacuum): 13 s (bands at 36 k-points) and 16 s (bands at 21 k-points) on 4 vCPUs (AMD EPYC).", "Together these used 28 vCPU-minutes."]}}